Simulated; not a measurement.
{"formula": "Pb2MnTeO6", "space_group": "Fm-3m", "property": "Raman spectrum", "method": {"name": "harmonic modes at Γ, from force constants by displacements in r²SCAN+U, and Raman tensors by perturbation theory in PBEsol, with Placzek's formula for a powder's areas at 532 nm and 300 K, off resonance", "program": "The DFT code, with our own scripts for the modes, their symmetries and their areas", "known_error": "In our tests on 11 magnets with a gap, ten of them with a U, half of 62 measured Raman lines were met within 1.2%, and nine in ten within 3.8%; none of those crystals had an imaginary mode at Γ."}, "notes": ["Strongest means of largest area. Widths aren't calculated, and a narrow line may stand taller.", "At third order the DFT code takes a magnet only in a GGA without a U, whose gap is usually far too narrow, and the response may then be several times too large.", "Only a few kinds of bond are examined in naming a mode's motion, so it may also stretch others.", "The magnetic order has less symmetry than the atoms, and the modes are averaged over its domains, so any splitting that it causes is left out.", "Scattering by magnons is left out.", "The vibrations are calculated without spin–orbit coupling, which can shift them with such heavy atoms.", "The remaining notes are on the crystal's structure and ground state.", "In our tests on oxides, the gap in r²SCAN with a U missed measured ones by 0.5 eV on average, and was about as often too wide as too narrow.", "With spin–orbit coupling a gap in r²SCAN+U is usually too narrow, so it needn't be nearer the real one than the gap without.", "r²SCAN+U can choose the wrong magnetic order, or give one to a crystal that really has none."], "caution": "Some of these results are doubtful; see the notes after them.", "structure": {"cell": {"a": 8.099}, "sites": [["Pb", "8c", 0.25, 0.25, 0.25], ["Mn", "4a", 0, 0, 0], ["Te", "4b", 0.5, 0.5, 0.5], ["O", "24e", 0.262, 0, 0]], "relaxed_in": "r²SCAN+U (U = 1.7 eV on Mn)", "starting_structure": "a calculated one from the Open Quantum Materials Database"}, "values": {"lines_allowed_by_symmetry": 4, "strongest_line_cm-1": null, "strongest_line_percent_of_area": null, "strongest_line_efficiency_1e-9_per_cm_per_sr": null, "total_efficiency_1e-9_per_cm_per_sr": null, "lines": [{"frequency_cm-1": 11, "symmetry": "T2g", "area_percent_of_strongest": null, "kinetic_energy_and_motion": "Pb 98%"}, {"frequency_cm-1": 335, "symmetry": "T2g", "area_percent_of_strongest": null, "kinetic_energy_and_motion": "O 98%"}, {"frequency_cm-1": 575, "symmetry": "Eg", "area_percent_of_strongest": null, "kinetic_energy_and_motion": "O 100%; stretches Te–O"}, {"frequency_cm-1": 692, "symmetry": "A1g", "area_percent_of_strongest": null, "kinetic_energy_and_motion": "O 100%; stretches Te–O"}], "optical_modes_by_where_symmetry_allows_them": {"Raman": "A1g + Eg + 2T2g", "infrared": "4T1u", "neither Raman nor infrared": "T1g + T2u"}, "mean_electronic_permittivity_in_PBEsol": null}, "ground_state": {"method": "r²SCAN+U", "program": "dft", "energy_above_hull_meV_per_atom": 27, "magnetic_order": "antiferromagnetic"}, "notes_on_the_results": {"notes": ["The program's own bound on the numerical error of the Raman tensors, in PBEsol, stayed over a quarter of their largest entry on the meshes that were tried. That happens where the bands are light and the gap is narrow, and here the gap on the k-mesh is about 0.3 eV. So the lines' areas, the permittivity and any longitudinal frequency are unsettled, and nothing that rests on them counts as a value.", "Its lines under 50 cm⁻¹ aren't counted among the strongest, in the shares or in the efficiencies. They lie close to the laser's own line, and their areas go nearly as the inverse square of an unsure frequency. As calculated, and in percent of the strongest line above 50 cm⁻¹, the area is 14 at 11 cm⁻¹.", "By the unsettled areas, the line of largest area above 50 cm⁻¹, at 692 cm⁻¹ and of symmetry A1g, has an efficiency of 79843 × 10⁻⁹ per cm and steradian, and 100% of the area of all the lines above 50 cm⁻¹. Together, they have 79906 × 10⁻⁹ per cm and steradian.", "In the vibration at 692 cm⁻¹, with the largest move of an atom taken as 0.1 Å, the first-order changes of length include +0.10 Å for Te–O (1.93 Å long) and −0.10 Å for Mn–O (2.12 Å long).", "The Raman tensors hadn't settled with the k-points and the real-space grids. The DFT code bounds their error by 43% of the largest entry, and a strength goes as their square.", "With a least direct gap of only 0.35 eV in PBEsol, the Raman strengths are rough, and in our test a gap of 1.2 eV gave ZnO the wrong strongest line. They grow fast as a gap narrows, so any error in the gap shows in them, and a laser of 2.33 eV that is near the real gap, or above it, gives other strengths, by resonance.", "An imaginary frequency means that in r²SCAN+U the crystal would distort along that vibration. Moving the atoms along the vibration at 144i cm⁻¹ would lower the space group to I4/m, R-3 or C2/m, or further, depending on how its components are combined.", "An imaginary mode, T1g at 144i cm⁻¹, isn't Raman-active, and so isn't among the lines.", "Its harmonic spectrum, by frozen waves, has a mode of 144i cm⁻¹ at Γ, so the crystal may distort at 0 K, and all of this is for the undistorted structure."]}, "run_times": {"this_property": ["r²SCAN+U finite-difference Γ-point phonons with their ground state (20 atoms, 64 k-points, spin-polarised): 82 s on 16 vCPUs (AMD EPYC).", "PBEsol single point, 2 runs (20 atoms, spin-polarised): 10 s (36 k-points) and 18 s (150 k-points) on 4 vCPUs (Intel Xeon).", "PBEsol DFPT Raman tensors and χ⁽²⁾ with their ground state, 2 runs (20 atoms, 384-point k-mesh for the field's response in a reduced basis, spin-polarised): 30 min (144 k-points) and 37 min (48 k-points) on 16 vCPUs (Intel Xeon).", "PBEsol single point with band energies (20 atoms, 150 k-points, bands at 78 k-points, spin-polarised): 13 s on 16 vCPUs (Intel Xeon).", "PBEsol single point with band energies (20 atoms, 150 k-points, bands at 6 k-points, spin-polarised): 21 s on 4 vCPUs (Intel Xeon).", "Together these used 18 vCPU-hours."]}}